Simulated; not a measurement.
{"material": "amorphous SiO₂/largely crystalline HfO₂ with an oxide layer of 50% Yb and 50% Zr, at 3.6×10¹⁴ cations/cm²", "family": "thinner and thicker dipole layers between amorphous silica and largely crystalline hafnia", "design": {"dopant": "Zr", "codopant": "Yb", "share": 50, "cations": 4}, "added_cations_1e14_per_cm2": {"Yb": 1.81, "Zr": 1.81}, "method": "Learned potentials made this structure. NEP89 quenched the two films, and PET-MAD relaxed them, and then, with every mass set to 25 u, melted the middle of the stack at 5000 K, held it at 3200 K for 4.5 ps, cooled it to 1400 K in 9 ps and then to 100 K, and relaxed it. r²SCAN in VASP at 420 eV (PAW, Γ point, dipole correction) then relaxed it for up to 12 steps, towards 0.12 eV/Å. Atoms tagged 0 stayed where the potentials put them, and those tagged 2 moved as one body. A threshold shift is the vacuum step of a blank, which is the same stack with a layer of HfO₂, less this stack's. The learned potential is poor for open 4f shells, so it melted Lu in place of Yb, and only the DFT relaxation tells the two apart. There Yb is trivalent, with its 4f electrons held in the core, so their levels are left out of the gap. Our DFT code has no PAW file of Eu, Gd or Yb with 4f in the core, so VASP calculated these cells. The undoped ones are our DFT code's. The blank's layer has as many cations as this one. What HSE06 adds to the blank is taken from a blank with eight. No cell was tested for whether bonds still join the silica to the hafnia.", "check_against_measurements": "At this dose the method failed its check. With La, Al and Y, mean shifts from the blank were 0.165 V off, where predicting no shift gives 0.166, though the three came out in the measured order. From the stack with no layer, which wasn't the check's zero, they were 0.05 V off. The measured values were interpolated or scaled from other doses, and the other elements and quantities are unchecked at this one. No measured shift was compared for Yb. No measured shift was compared for Zr.", "limits": "There is no silicon channel, gate metal or fixed charge, and the layer was put at the interface by hand. The potentials have no explicit long-range electrostatics. PET-MAD's energies favour large dipoles more than r²SCAN's do, so it probably exaggerates differences between layers. The slab's free faces can set its gap. The melt's height is fixed by an assumed volume for each oxide, which the added thickness mostly repeats.", "note": "This is one small glass. Its step scatters from glass to glass by 0.6 to 1.2 V, depending on the layer, so only the mean of many is a prediction. A state's shares are of its weight inside VASP's PAW spheres, and another division would give other shares.", "zero_of_the_shifts": "The blank only adds HfO₂ to HfO₂, which should shift nothing, yet its vacuum step lies 0.21 ± 0.05 V from that of the stack with no layer, for an unknown cause. So the zero of these shifts is unsure by about that much, and those from the blank were mostly more negative than the measured ones. This layer's mean shift is negative from the blank and positive from the stack with no layer, so the calculation doesn't show which way it moves a threshold.", "threshold_shift_of_all_cells_V": {"mean": -0.121, "standard_error": 0.069, "cells": 128, "mean_from_the_stack_with_no_layer": 0.092}, "r2SCAN": {"vacuum_step_hafnia_less_silica_eV": -0.615, "slab_gap_eV": 4.022, "highest_filled_state_shares": {"Si": 0.0, "O": 0.94, "Hf": 0.06, "Zr": 0.0, "Yb": 0.0}, "lowest_empty_state_shares": {"Si": 0.0, "O": 0.16, "Hf": 0.42, "Zr": 0.3, "Yb": 0.11}, "threshold_shift_V": -0.396, "largest_force_left_eV_per_angstrom": 0.36, "dopants": {"Yb": {"effective_coordination_number": 4.75, "oxygen_bond_angstrom": 2.205, "share_of_its_oxygens_on_Si": 0.33, "share_of_its_oxygens_on_Hf": 0.56}, "Zr": {"effective_coordination_number": 4.9, "oxygen_bond_angstrom": 2.057, "share_of_its_oxygens_on_Si": 0.11, "share_of_its_oxygens_on_Hf": 0.67}}, "Si_O_Si_bridges": 46, "oxygens_on_one_Si": 4, "O_O_bonds": 0}, "structure_from_the_learned_potentials": {"cell_angstrom": [10.5, 10.5, 28.0], "elements": "Si O Si Si Si O O O O Si O O Si O O O O O Si O O Si O O Si Si O Si O Si O O O O Si O O Si O Si O O O Si Si O Si Si Si O Si O O O Si O O O O O O O O Si O O O O O Si O O Hf O Hf O O O O O O Hf O O O Hf Hf O Hf O O Hf Hf Hf O O Hf O Hf O O Hf Hf Hf O Hf O O O Hf O O Hf Hf Hf O O O O O O Hf O O Hf O O O O O O O O O O Hf O O Hf Hf O O O O Zr Zr O O O O Yb O O Yb O", "tags": "00001001110001000001110011011001110110111000011011000011100110111100100022121212221221212222211121112112212222112212212112211122222111111211111111111111111", "positions_angstrom": [[8.664, 9.329, 6.334], [10.185, 8.838, 6.273], [7.684, 6.596, 6.187], [7.259, 2.282, 8.612], [7.818, 8.575, 11.656], [2.057, 10.131, 6.255], [5.978, 1.662, 7.819], [2.601, 5.283, 10.898], [3.77, 6.927, 12.528], [2.867, 2.385, 9.173], [9.453, 3.037, 5.34], [3.985, 9.291, 7.73], [4.941, 5.082, 6.36], [10.289, 10.464, 9.738], [10.035, 4.465, 7.589], [1.264, 8.725, 8.318], [8.048, 9.364, 7.854], [1.68, 3.224, 8.386], [7.469, 8.053, 8.653], [3.89, 10.38, 12.448], [3.649, 7.437, 9.839], [2.566, 0.432, 11.57], [6.226, 5.941, 5.844], [8.746, 0.332, 5.723], [5.285, 4.425, 9.315], [3.839, 6.326, 11.051], [8.416, 2.32, 7.497], [9.131, 0.686, 10.596], [4.182, 3.26, 9.362], [5.539, 1.998, 6.273], [4.389, 0.881, 6.003], [0.41, 5.939, 12.367], [0.234, 8.04, 10.777], [7.949, 1.362, 9.76], [3.386, 0.126, 7.044], [2.706, 1.755, 10.669], [0.27, 4.94, 9.954], [2.026, 5.938, 6.207], [8.469, 10.084, 11.615], [5.357, 10.106, 11.62], [6.755, 3.699, 9.243], [6.88, 1.986, 5.35], [7.811, 8.13, 5.585], [4.512, 8.522, 9.031], [0.859, 4.606, 8.503], [9.635, 1.771, 11.721], [0.47, 2.159, 12.643], [1.22, 8.806, 6.697], [1.106, 4.916, 11.331], [5.152, 5.429, 10.588], [9.922, 4.499, 5.96], [8.8, 5.603, 5.564], [1.813, 5.718, 7.808], [5.887, 7.891, 8.512], [10.41, 7.478, 12.286], [1.125, 3.442, 11.937], [6.297, 8.832, 12.167], [4.932, 5.23, 7.963], [3.539, 5.602, 5.741], [2.143, 9.718, 10.611], [7.824, 2.89, 14.01], [0.9, 5.006, 5.444], [4.935, 9.723, 10.113], [0.844, 9.195, 9.81], [7.906, 8.003, 10.169], [8.79, 7.626, 12.511], [4.967, 3.49, 6.049], [1.839, 7.519, 5.954], [0.65, 8.236, 13.509], [8.409, 1.913, 5.926], [7.998, 6.759, 7.801], [3.024, 1.074, 8.288], [6.202, 5.238, 21.134], [7.314, 3.488, 20.844], [1.787, 1.73, 16.831], [10.035, 10.486, 20.646], [0.911, 5.008, 18.957], [7.645, 1.739, 22.658], [9.111, 5.519, 15.118], [4.836, 1.736, 22.61], [10.034, 3.481, 20.642], [3.538, 10.486, 22.233], [2.873, 1.699, 15.268], [2.066, 10.485, 20.841], [7.316, 10.49, 20.844], [10.248, 9.306, 15.05], [0.951, 1.735, 21.123], [4.854, 8.488, 15.185], [0.952, 8.736, 21.126], [2.394, 8.737, 22.656], [2.393, 1.738, 22.649], [8.79, 3.486, 22.231], [0.952, 5.234, 21.124], [9.786, 3.484, 18.484], [8.51, 1.767, 19.009], [8.134, 10.181, 17.337], [6.203, 8.74, 21.132], [0.165, 2.617, 14.127], [1.833, 8.681, 17.299], [0.698, 9.067, 18.939], [4.786, 10.488, 20.65], [5.285, 6.948, 18.496], [2.065, 4.972, 17.416], [8.79, 10.488, 22.233], [7.647, 5.237, 22.66], [9.277, 3.568, 15.14], [10.088, 1.737, 22.602], [4.837, 5.237, 22.609], [2.064, 6.986, 20.842], [6.2, 1.739, 21.133], [2.82, 0.138, 17.669], [3.934, 5.473, 17.996], [3.539, 6.985, 22.234], [3.536, 3.486, 22.233], [9.825, 0.109, 18.519], [10.033, 6.985, 20.642], [4.836, 8.735, 22.606], [2.202, 9.272, 15.325], [2.393, 5.236, 22.655], [5.987, 8.813, 19.042], [6.068, 3.155, 16.972], [8.792, 6.986, 22.234], [7.646, 8.742, 22.66], [10.432, 7.891, 16.656], [4.919, 3.642, 18.446], [3.049, 3.115, 17.744], [4.785, 6.986, 20.649], [10.088, 5.234, 22.599], [4.785, 3.486, 20.651], [2.065, 3.488, 20.838], [10.088, 8.731, 22.602], [6.142, 5.202, 19.068], [3.65, 8.288, 18.181], [0.369, 0.077, 16.673], [0.643, 3.58, 16.701], [4.531, 10.198, 18.621], [8.788, 2.558, 16.753], [7.314, 6.989, 20.85], [7.137, 1.546, 17.513], [8.791, 6.673, 16.628], [1.432, 0.839, 12.651], [5.511, 0.117, 16.914], [5.667, 1.639, 19.016], [8.921, 5.153, 17.888], [6.697, 9.058, 15.966], [7.634, 1.072, 13.355], [6.775, 7.213, 17.033], [8.4, 8.35, 15.212], [0.616, 1.726, 18.808], [2.236, 6.65, 16.271], [4.129, 0.1, 15.005], [6.38, 0.188, 14.6], [9.246, 0.21, 14.167], [3.068, 7.514, 14.457], [6.167, 0.95, 11.888]]}, "structure_after_r2SCAN": {"cell_angstrom": [10.5, 10.5, 28.0], "elements": "Si O Si Si Si O O O O Si O O Si O O O O O Si O O Si O O Si Si O Si O Si O O O O Si O O Si O Si O O O Si Si O Si Si Si O Si O O O Si O O O O O O O O Si O O O O O Si O O Hf O Hf O O O O O O Hf O O O Hf Hf O Hf O O Hf Hf Hf O O Hf O Hf O O Hf Hf Hf O Hf O O O Hf O O Hf Hf Hf O O O O O O Hf O O Hf O O O O O O O O O O Hf O O Hf Hf O O O O Zr Zr O O O O Yb O O Yb O", "tags": "00001001110001000001110011011001110110111000011011000011100110111100100022121212221221212222211121112112212222112212212112211122222111111211111111111111111", "positions_angstrom": [[8.664, 9.329, 6.334], [10.185, 8.838, 6.273], [7.684, 6.596, 6.187], [7.259, 2.282, 8.612], [7.785, 8.62, 11.66], [2.057, 10.131, 6.255], [5.978, 1.662, 7.819], [2.587, 5.31, 10.934], [3.742, 7.025, 12.498], [2.864, 2.389, 9.17], [9.453, 3.037, 5.34], [3.985, 9.291, 7.73], [4.941, 5.082, 6.36], [10.282, 10.467, 9.713], [10.035, 4.465, 7.589], [1.264, 8.725, 8.318], [8.048, 9.364, 7.854], [1.68, 3.224, 8.386], [7.469, 8.053, 8.653], [3.85, 10.433, 12.438], [3.626, 7.433, 9.806], [2.512, 0.459, 11.573], [6.226, 5.941, 5.844], [8.746, 0.332, 5.723], [5.277, 4.435, 9.327], [3.821, 6.359, 11.05], [8.416, 2.32, 7.497], [9.137, 0.702, 10.579], [4.178, 3.261, 9.387], [5.539, 1.998, 6.273], [4.389, 0.881, 6.003], [0.368, 5.965, 12.365], [0.189, 8.03, 10.746], [7.949, 1.37, 9.749], [3.386, 0.126, 7.044], [2.638, 1.767, 10.655], [0.273, 4.931, 9.958], [2.026, 5.938, 6.207], [8.453, 10.115, 11.587], [5.316, 10.149, 11.61], [6.747, 3.704, 9.231], [6.88, 1.986, 5.35], [7.811, 8.13, 5.585], [4.512, 8.522, 9.031], [0.859, 4.606, 8.503], [9.648, 1.814, 11.665], [0.429, 2.192, 12.662], [1.22, 8.806, 6.697], [1.092, 4.933, 11.35], [5.135, 5.451, 10.592], [9.922, 4.499, 5.96], [8.8, 5.603, 5.564], [1.813, 5.718, 7.808], [5.887, 7.891, 8.512], [10.359, 7.504, 12.269], [1.12, 3.472, 11.979], [6.271, 8.901, 12.184], [4.932, 5.23, 7.963], [3.539, 5.602, 5.741], [2.103, 9.716, 10.642], [7.784, 3.071, 13.843], [0.9, 5.006, 5.444], [4.901, 9.718, 10.114], [0.825, 9.192, 9.807], [7.866, 8.026, 10.178], [8.745, 7.649, 12.508], [4.967, 3.49, 6.049], [1.839, 7.519, 5.954], [0.596, 8.318, 13.454], [8.409, 1.913, 5.926], [7.998, 6.759, 7.801], [3.024, 1.074, 8.288], [5.989, 5.502, 20.978], [7.101, 3.752, 20.688], [1.598, 1.975, 16.687], [9.822, 10.75, 20.49], [0.739, 5.246, 18.815], [7.431, 2.003, 22.502], [8.968, 5.723, 15.025], [4.622, 1.999, 22.454], [9.821, 3.745, 20.486], [3.325, 10.749, 22.077], [2.707, 1.914, 15.151], [1.852, 10.748, 20.685], [7.102, 10.754, 20.688], [10.165, 9.477, 14.957], [0.737, 1.999, 20.967], [4.68, 8.728, 15.143], [0.739, 8.999, 20.97], [2.18, 9.0, 22.499], [2.18, 2.002, 22.493], [8.577, 3.749, 22.075], [0.739, 5.498, 20.968], [9.591, 3.741, 18.35], [8.326, 2.041, 18.857], [7.949, 10.448, 17.235], [5.99, 9.003, 20.976], [0.068, 2.671, 14.129], [1.679, 8.924, 17.197], [0.513, 9.342, 18.804], [4.573, 10.752, 20.494], [5.076, 7.187, 18.359], [1.878, 5.202, 17.277], [8.576, 10.752, 22.077], [7.433, 5.5, 22.504], [9.184, 3.779, 15.018], [9.874, 2.0, 22.446], [4.623, 5.501, 22.452], [1.851, 7.249, 20.686], [5.986, 2.002, 20.977], [2.663, 0.39, 17.5], [3.734, 5.714, 17.865], [3.325, 7.248, 22.078], [3.323, 3.749, 22.077], [9.642, 0.376, 18.388], [9.82, 7.248, 20.486], [4.623, 8.999, 22.449], [2.013, 9.491, 15.23], [2.18, 5.499, 22.498], [5.785, 9.065, 18.885], [5.85, 3.396, 16.838], [8.579, 7.25, 22.078], [7.433, 9.006, 22.503], [10.287, 8.094, 16.556], [4.71, 3.896, 18.308], [2.847, 3.362, 17.596], [4.572, 7.25, 20.493], [9.875, 5.498, 22.443], [4.572, 3.75, 20.494], [1.852, 3.751, 20.681], [9.875, 8.995, 22.446], [5.924, 5.455, 18.925], [3.456, 8.551, 18.084], [0.189, 0.305, 16.547], [0.45, 3.827, 16.556], [4.352, 10.455, 18.491], [8.568, 2.851, 16.613], [7.101, 7.253, 20.693], [6.944, 1.817, 17.38], [8.631, 6.892, 16.515], [1.389, 0.865, 12.667], [5.346, 0.38, 16.8], [5.482, 1.897, 18.879], [8.74, 5.42, 17.813], [6.561, 9.281, 15.913], [7.548, 1.231, 13.273], [6.622, 7.433, 16.934], [8.265, 8.585, 15.147], [0.424, 1.986, 18.655], [2.093, 6.887, 16.154], [3.98, 0.324, 14.987], [6.262, 0.401, 14.516], [9.159, 0.34, 14.039], [2.921, 7.735, 14.36], [6.116, 1.012, 11.789]]}, "run_times": ["melt and quench of 2 cells with the learned potential PET-MAD, 64 runs (155 atoms): 2,494 to 3,785 s each on 4 vCPUs (AMD EPYC, Intel Xeon).", "r²SCAN relaxation in VASP, 128 runs (155 atoms): 905 to 5,719 s each on 16 vCPUs (AMD EPYC, Intel Xeon).", "HSE06 single point in VASP, 4 runs (155 atoms): 1,157 to 1,692 s each on 16 vCPUs (AMD EPYC, Intel Xeon)."]}